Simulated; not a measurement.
{"formula": "V2O5", "space_group": "Pbam", "property": "infrared spectrum", "method": {"name": "r²SCAN, from the harmonic vibrations at Γ and the Born charges", "program": "dft", "known_error": "In our tests of r²SCAN on 200 measured infrared and Raman lines of 41 crystals, half of the frequencies were within 1.6% and nine in ten within 7%, soft ones worst, but no intensity was compared with a measurement."}, "notes": ["By symmetry, the optical modes are 6Ag + 6B1g + 3B2g + 3B3g, seen in Raman spectra alone; 3B1u + 7B2u + 7B3u, seen in infrared spectra alone; and 4Au, seen in neither.", "Only a few kinds of bond are examined in naming a mode's motion, so it may also stretch others.", "The lines are at their harmonic, transverse frequencies. Stability away from Γ wasn't calculated. Intensities are areas, averaged over directions and for a mole of the formula as it's written. A relative one has the largest as 100, and is null where symmetry forbids the line. Brackets give the direction of the field that is absorbed. Only the main shares of the kinetic energy are given.", "The remaining notes are on the crystal's structure and ground state.", "The gap in r²SCAN is typically 20 to 30% too narrow, by our tests."], "caution": "The crystal's structure or ground state is in some doubt; see the notes after the results.", "structure": {"cell": {"a": 4.875, "b": 12.166, "c": 3.222}, "sites": [["V", "4g", 0.1268, 0.1363, 0], ["O", "2a", 0, 0, 0], ["O", "4g", -0.1519, 0.2079, 0], ["O", "4h", 0.2152, 0.6283, 0.5]], "relaxed_in": "r²SCAN", "starting_structure": "a calculated one from the Materials Project"}, "values": {"infrared_active_lines": 17, "strongest_line_cm-1": 542, "its_intensity_km_per_mol": 6249, "total_intensity_km_per_mol": 15483, "highest_polar_longitudinal_frequency_cm-1": 1051, "lines": [{"frequency_cm-1": 45, "symmetry": "Ag", "relative_intensity": null, "raman_active": true, "kinetic_energy": "O 53%, V 47%"}, {"frequency_cm-1": 74, "symmetry": "B3u (∥ a)", "relative_intensity": 0, "raman_active": false, "kinetic_energy": "O 97%"}, {"frequency_cm-1": 75, "symmetry": "B2u (∥ b)", "relative_intensity": 14, "raman_active": false, "kinetic_energy": "V 54%, O 46%"}, {"frequency_cm-1": 87, "symmetry": "B2g", "relative_intensity": null, "raman_active": true, "kinetic_energy": "V 61%, O 39%"}, {"frequency_cm-1": 127, "symmetry": "Au", "relative_intensity": null, "raman_active": false, "kinetic_energy": "V 52%, O 48%"}, {"frequency_cm-1": 145, "symmetry": "B3u (∥ a)", "relative_intensity": 2, "raman_active": false, "kinetic_energy": "V 73%, O 27%"}, {"frequency_cm-1": 156, "symmetry": "B3g", "relative_intensity": null, "raman_active": true, "kinetic_energy": "V 61%, O 39%"}, {"frequency_cm-1": 166, "symmetry": "Au", "relative_intensity": null, "raman_active": false, "kinetic_energy": "O 85%"}, {"frequency_cm-1": 177, "symmetry": "B1g", "relative_intensity": null, "raman_active": true, "kinetic_energy": "O 51%, V 49%"}, {"frequency_cm-1": 215, "symmetry": "B3g", "relative_intensity": null, "raman_active": true, "kinetic_energy": "O 80%, V 20%"}, {"frequency_cm-1": 222, "symmetry": "B2u (∥ b)", "relative_intensity": 0, "raman_active": false, "kinetic_energy": "O 90%"}, {"frequency_cm-1": 259, "symmetry": "Ag", "relative_intensity": null, "raman_active": true, "kinetic_energy": "O 89%"}, {"frequency_cm-1": 264, "symmetry": "B1u (∥ c)", "relative_intensity": 3, "raman_active": false, "kinetic_energy": "O 100%"}, {"frequency_cm-1": 270, "symmetry": "B1g", "relative_intensity": null, "raman_active": true, "kinetic_energy": "O 73%, V 27%"}, {"frequency_cm-1": 272, "symmetry": "B2u (∥ b)", "relative_intensity": 27, "raman_active": false, "kinetic_energy": "O 70%, V 30%"}, {"frequency_cm-1": 312, "symmetry": "B2g", "relative_intensity": null, "raman_active": true, "kinetic_energy": "O 80%, V 20%"}, {"frequency_cm-1": 320, "symmetry": "Au", "relative_intensity": null, "raman_active": false, "kinetic_energy": "O 83%, V 17%"}, {"frequency_cm-1": 330, "symmetry": "B1u (∥ c)", "relative_intensity": 15, "raman_active": false, "kinetic_energy": "O 71%, V 29%"}, {"frequency_cm-1": 332, "symmetry": "Ag", "relative_intensity": null, "raman_active": true, "kinetic_energy": "O 74%, V 26%"}, {"frequency_cm-1": 355, "symmetry": "B3u (∥ a)", "relative_intensity": 0, "raman_active": false, "kinetic_energy": "O 97%"}, {"frequency_cm-1": 368, "symmetry": "B3u (∥ a)", "relative_intensity": 0, "raman_active": false, "kinetic_energy": "O 95%"}, {"frequency_cm-1": 377, "symmetry": "B1g", "relative_intensity": null, "raman_active": true, "kinetic_energy": "O 94%"}, {"frequency_cm-1": 409, "symmetry": "Ag", "relative_intensity": null, "raman_active": true, "kinetic_energy": "V 62%, O 38%"}, {"frequency_cm-1": 417, "symmetry": "B2u (∥ b)", "relative_intensity": 0, "raman_active": false, "kinetic_energy": "O 96%"}, {"frequency_cm-1": 482, "symmetry": "B1g", "relative_intensity": null, "raman_active": true, "kinetic_energy": "V 59%, O 41%"}, {"frequency_cm-1": 518, "symmetry": "B2u (∥ b)", "relative_intensity": 10, "raman_active": false, "kinetic_energy": "O 86%"}, {"frequency_cm-1": 540, "symmetry": "B3u (∥ a)", "relative_intensity": 2, "raman_active": false, "kinetic_energy": "O 80%, V 20%"}, {"frequency_cm-1": 541, "symmetry": "Au", "relative_intensity": null, "raman_active": false, "kinetic_energy": "O 84%, V 16%", "motion": "stretches V–O"}, {"frequency_cm-1": 542, "symmetry": "B1u (∥ c)", "relative_intensity": 100, "raman_active": false, "kinetic_energy": "O 85%, V 15%", "motion": "stretches V–O"}, {"frequency_cm-1": 555, "symmetry": "Ag", "relative_intensity": null, "raman_active": true, "kinetic_energy": "O 75%, V 25%"}, {"frequency_cm-1": 556, "symmetry": "B2g", "relative_intensity": null, "raman_active": true, "kinetic_energy": "O 81%, V 19%", "motion": "stretches V–O"}, {"frequency_cm-1": 557, "symmetry": "B3g", "relative_intensity": null, "raman_active": true, "kinetic_energy": "O 81%, V 19%", "motion": "stretches V–O"}, {"frequency_cm-1": 572, "symmetry": "B1g", "relative_intensity": null, "raman_active": true, "kinetic_energy": "O 65%, V 35%"}, {"frequency_cm-1": 741, "symmetry": "B2u (∥ b)", "relative_intensity": 56, "raman_active": false, "kinetic_energy": "O 86%", "motion": "stretches V–O"}, {"frequency_cm-1": 949, "symmetry": "B3u (∥ a)", "relative_intensity": 15, "raman_active": false, "kinetic_energy": "O 83%, V 17%", "motion": "stretches V–O"}, {"frequency_cm-1": 972, "symmetry": "Ag", "relative_intensity": null, "raman_active": true, "kinetic_energy": "O 70%, V 30%", "motion": "stretches V–O"}, {"frequency_cm-1": 1001, "symmetry": "B3u (∥ a)", "relative_intensity": 1, "raman_active": false, "kinetic_energy": "O 77%, V 23%", "motion": "stretches V–O"}, {"frequency_cm-1": 1039, "symmetry": "B2u (∥ b)", "relative_intensity": 0, "raman_active": false, "kinetic_energy": "O 82%, V 18%", "motion": "stretches V–O"}, {"frequency_cm-1": 1049, "symmetry": "B1g", "relative_intensity": null, "raman_active": true, "kinetic_energy": "O 76%, V 24%", "motion": "stretches V–O"}]}, "ground_state": {"method": "r²SCAN", "program": "dft", "energy_above_hull_meV_per_atom": 62, "magnetic_order": "none"}, "notes_on_the_results": {"notes": ["The Born charges, as means over directions and each element's atoms, are 6.09 for V and −2.44 for O. A line's dipole needn't follow from the mean Born charges, since their principal values run from 3.20 to 7.70 for V and from −7.20 to −0.30 for O.", "The remaining notes are on the crystal's structure and ground state.", "The crystal's relaxation moved far from the starting structure.", "The crystal lies 62 meV per atom above another structure of this formula, one from our own calculations in space group P4/n.", "Another structure of this formula, a measured one (COD 2020756) in space group Pmmn, lies 50 meV per atom below the crystal."]}, "run_times": {"this_property": ["r²SCAN DFPT Γ-point phonons, permittivity and Born charges with their ground state (14 atoms, 84 k-points, further k-points of its own for the field's response): 18 s on 16 vCPUs (AMD EPYC).", "r²SCAN DFPT Γ-point phonons with their ground state (14 atoms, 308 k-points): 2.0 min on 16 vCPUs (Intel Xeon).", "Together these used 37 vCPU-minutes."]}}